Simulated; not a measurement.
{"material": "amorphous Zr₀.₆La₀.₄O₁.₈ on GaN", "family": "amorphous insulators on GaN and silicon carbide", "design": {"channel": "GaN", "host": "Zr", "guest": "La", "share": 0.4, "nitrogen": 0}, "what": "one periodic stack of amorphous Zr₀.₆La₀.₄O₁.₈ and GaN(0001), with two interfaces", "formula": "Ga120La14Zr21H18N120O72", "method": "Quenched from the melt with the learned potential PET-MAD, and partly relaxed in r²SCAN with the channel's inner planes held. The barriers use this stack's line-up, HSE06 edges for the channel, and dielectric-dependent PBE0 edges for the vibrating glass. The channel is two mirrored halves, whose backs are capped with hydrogen and face each other across a gap.", "check_against_measurements": {"summary": "Barriers for holes were compared with 18 photoemission values from three groups, mostly of simple oxides on GaN. A change of insulator within one group's values was 0.63 eV off, against 1.03 eV for predicting no change, but among the metal oxides alone it was hardly better than predicting no change. Barriers for electrons failed the same check (1.6 eV off, no better than no change), and oxynitrides, the interface's own dipole and the other properties are unchecked.", "properties": {"barrier for holes": {"bar": "missed, with an error in a change of 0.63 eV, where 0.5 was allowed and predicting no change gives 1.03", "least_change_taken_as_resolved": "0.65 eV"}}, "failed": {"barrier for electrons": "an error in a change of 1.63 eV, against a bar of 0.50 and 1.60 for predicting no change"}}, "known_limit": "Against 12 measured cases on GaN and SiC, ten of this method's conduction edges were within about 0.8 eV, as often high as low. MgO's was about 3 eV too low, and that of an oxide of Al and Ti 1.5 eV too high. So a change in the barrier for electrons between insulators was no better than predicting none.", "caveats": ["By our own rule, a cell is partly crystallised if its cations' strongest Bragg peak is over half a perfect crystal's. Glassy ones have 0.15 to 0.4 of it, and some lie between.", "The hybrid's gaps of these glasses can miss those of real films by about 2 eV either way. Silica's is 9.9 eV against a measured 8.9 (Afanas'ev and Stesmans, 2000), and MgO's barriers on GaN are 2.3 eV for holes and 0.1 for electrons, against a measured 1.2 and 2.8 (Supardan and colleagues, 2019)."], "against_photoemission": "This very pair wasn't compared. In the check's ZrO₂ on GaN, the insulator's conduction edge over the channel's valence edge is 0.32 eV below one group's measured value, and the barrier for holes is 0.75 eV above one group's measured value. This design may miss by another amount.", "quench_ps": 13.8, "partly_crystallised": false, "strongest_bragg_peak_of_the_cations": 0.359, "barriers_ev": {"electrons": 1.395, "holes": 0.983}, "r2scan_gap_at_one_k_point_ev": 2.27, "largest_force_left_ev_angstrom": 0.084, "structure_from_learned_potential": {"lattice_angstrom": [[9.567, 5.524, 0.0], [-9.567, 5.524, 0.0], [0.0, 0.0, 45.714]], "sites_fractional": [["Ga", 0.9991, 0.4975, 0.6116], ["Ga", 0.167, 0.8309, 0.6137], ["Ga", 0.0035, 0.9985, 0.6147], ["Ga", 0.1634, 0.3254, 0.6115], ["Ga", 0.3326, 0.6639, 0.6061], ["Ga", 0.3367, 0.1646, 0.615], ["Ga", 0.5026, 0.5005, 0.6153], ["Ga", 0.6686, 0.8316, 0.6144], ["Ga", 0.4956, 0.9979, 0.615], ["Ga", 0.6697, 0.3346, 0.6139], ["Ga", 0.8323, 0.6675, 0.6132], ["Ga", 0.8333, 0.1647, 0.6127], ["N", 0.1661, 0.6633, 0.5985], ["N", 0.3322, 0.9976, 0.5993], ["N", 0.1693, 0.1617, 0.5994], ["N", 0.3336, 0.4964, 0.5999], ["N", 0.5011, 0.8329, 0.6007], ["N", 0.5023, 0.335, 0.6004], ["N", 0.6647, 0.6656, 0.5995], ["N", 0.8344, 0.9973, 0.5999], ["N", 0.665, 0.1641, 0.6003], ["N", 0.8338, 0.501, 0.5993], ["N", 0.0001, 0.8315, 0.5999], ["N", 0.9994, 0.3312, 0.5984], ["Ga", 0.1651, 0.6666, 0.5556], ["Ga", 0.3333, 0.0002, 0.5571], ["Ga", 0.1671, 0.1647, 0.5569], ["Ga", 0.3339, 0.4979, 0.5562], ["Ga", 0.5024, 0.8358, 0.5565], ["Ga", 0.5002, 0.3333, 0.5575], ["Ga", 0.6663, 0.6663, 0.557], ["Ga", 0.8342, 0.9997, 0.5572], ["Ga", 0.6664, 0.1666, 0.5573], ["Ga", 0.8326, 0.5, 0.5567], ["Ga", 0.9999, 0.8334, 0.5572], ["Ga", 0.9996, 0.3328, 0.5562], ["N", 0.0, 0.5, 0.5429], ["N", 0.1667, 0.8333, 0.5429], ["N", 0.0, 0.0, 0.5429], ["N", 0.1667, 0.3333, 0.5429], ["N", 0.3333, 0.6667, 0.5429], ["N", 0.3333, 0.1667, 0.5429], ["N", 0.5, 0.5, 0.5429], ["N", 0.6667, 0.8333, 0.5429], ["N", 0.5, 0.0, 0.5429], ["N", 0.6667, 0.3333, 0.5429], ["N", 0.8333, 0.6667, 0.5429], ["N", 0.8333, 0.1667, 0.5429], ["Ga", 0.0, 0.5, 0.5001], ["Ga", 0.1667, 0.8333, 0.5001], ["Ga", 0.0, 0.0, 0.5001], ["Ga", 0.1667, 0.3333, 0.5001], ["Ga", 0.3333, 0.6667, 0.5001], ["Ga", 0.3333, 0.1667, 0.5001], ["Ga", 0.5, 0.5, 0.5001], ["Ga", 0.6667, 0.8333, 0.5001], ["Ga", 0.5, 0.0, 0.5001], ["Ga", 0.6667, 0.3333, 0.5001], ["Ga", 0.8333, 0.6667, 0.5001], ["Ga", 0.8333, 0.1667, 0.5001], ["N", 0.1667, 0.6667, 0.4861], ["N", 0.3333, 1.0, 0.4861], ["N", 0.1667, 0.1667, 0.4861], ["N", 0.3333, 0.5, 0.4861], ["N", 0.5, 0.8333, 0.4861], ["N", 0.5, 0.3333, 0.4861], ["N", 0.6667, 0.6667, 0.4861], ["N", 0.8333, 1.0, 0.4861], ["N", 0.6667, 0.1667, 0.4861], ["N", 0.8333, 0.5, 0.4861], ["N", 0.0, 0.8333, 0.4861], ["N", 1.0, 0.3333, 0.4861], ["Ga", 0.1667, 0.6667, 0.4433], ["Ga", 0.3333, 1.0, 0.4433], ["Ga", 0.1667, 0.1667, 0.4433], ["Ga", 0.3333, 0.5, 0.4433], ["Ga", 0.5, 0.8333, 0.4433], ["Ga", 0.5, 0.3333, 0.4433], ["Ga", 0.6667, 0.6667, 0.4433], ["Ga", 0.8333, 1.0, 0.4433], ["Ga", 0.6667, 0.1667, 0.4433], ["Ga", 0.8333, 0.5, 0.4433], ["Ga", 0.0, 0.8333, 0.4433], ["Ga", 1.0, 0.3333, 0.4433], ["N", 0.0, 0.5, 0.4293], ["N", 0.1667, 0.8333, 0.4293], ["N", 0.0, 0.0, 0.4293], ["N", 0.1667, 0.3333, 0.4293], ["N", 0.3333, 0.6667, 0.4293], ["N", 0.3333, 0.1667, 0.4293], ["N", 0.5, 0.5, 0.4293], ["N", 0.6667, 0.8333, 0.4293], ["N", 0.5, 0.0, 0.4293], ["N", 0.6667, 0.3333, 0.4293], ["N", 0.8333, 0.6667, 0.4293], ["N", 0.8333, 0.1667, 0.4293], ["Ga", 0.0, 0.5, 0.3865], ["Ga", 0.1667, 0.8333, 0.3865], ["Ga", 0.0, 0.0, 0.3865], ["Ga", 0.1667, 0.3333, 0.3865], ["Ga", 0.3333, 0.6667, 0.3865], ["Ga", 0.3333, 0.1667, 0.3865], ["Ga", 0.5, 0.5, 0.3865], ["Ga", 0.6667, 0.8333, 0.3865], ["Ga", 0.5, 0.0, 0.3865], ["Ga", 0.6667, 0.3333, 0.3865], ["Ga", 0.8333, 0.6667, 0.3865], ["Ga", 0.8333, 0.1667, 0.3865], ["N", 0.1667, 0.6667, 0.3725], ["N", 0.3333, 1.0, 0.3725], ["N", 0.1667, 0.1667, 0.3725], ["N", 0.3333, 0.5, 0.3725], ["N", 0.5, 0.8333, 0.3725], ["N", 0.5, 0.3333, 0.3725], ["N", 0.6667, 0.6667, 0.3725], ["N", 0.8333, 1.0, 0.3725], ["N", 0.6667, 0.1667, 0.3725], ["N", 0.8333, 0.5, 0.3725], ["N", 0.0, 0.8333, 0.3725], ["N", 1.0, 0.3333, 0.3725], ["H", 0.3333, 1.0, 0.3502], ["H", 0.1667, 0.1667, 0.3502], ["H", 0.3333, 0.5, 0.3502], ["H", 0.5, 0.8333, 0.3502], ["H", 0.6667, 0.6667, 0.3502], ["H", 0.6667, 0.1667, 0.3502], ["H", 0.8333, 0.5, 0.3502], ["H", 0.0, 0.8333, 0.3502], ["H", 1.0, 0.3333, 0.3502], ["Ga", 0.0008, 0.4995, 0.9991], ["Ga", 0.1712, 0.8363, 0.9991], ["Ga", 0.004, 0.0026, 0.0013], ["Ga", 0.1659, 0.3357, 0.0043], ["Ga", 0.3381, 0.667, 0.9979], ["Ga", 0.3325, 0.1689, 0.0029], ["Ga", 0.5013, 0.4982, 0.0019], ["Ga", 0.6694, 0.8324, 0.0005], ["Ga", 0.5071, 0.9993, 0.9992], ["Ga", 0.6625, 0.3275, 0.9978], ["Ga", 0.8373, 0.6694, 0.9992], ["Ga", 0.8377, 0.1683, 0.0016], ["N", 0.1697, 0.6673, 0.0122], ["N", 0.3381, 0.0011, 0.0131], ["N", 0.1666, 0.1688, 0.0161], ["N", 0.3363, 0.5035, 0.0148], ["N", 0.5013, 0.8312, 0.0137], ["N", 0.5025, 0.3334, 0.0149], ["N", 0.6697, 0.6658, 0.0139], ["N", 0.8346, 0.9989, 0.0143], ["N", 0.6693, 0.1669, 0.0139], ["N", 0.8324, 0.4981, 0.012], ["N", 0.0045, 0.8333, 0.0142], ["N", 0.9997, 0.337, 0.0155], ["Ga", 0.1673, 0.6666, 0.0559], ["Ga", 0.3341, 0.9995, 0.0565], ["Ga", 0.1664, 0.1664, 0.058], ["Ga", 0.3344, 0.5017, 0.0573], ["Ga", 0.4999, 0.8329, 0.0565], ["Ga", 0.5013, 0.3337, 0.0572], ["Ga", 0.6677, 0.6669, 0.0568], ["Ga", 0.8334, 0.9997, 0.057], ["Ga", 0.6667, 0.167, 0.0565], ["Ga", 0.8329, 0.4994, 0.0557], ["Ga", 0.0007, 0.8329, 0.0567], ["Ga", 0.9993, 0.3341, 0.0577], ["N", 0.0, 0.5, 0.0708], ["N", 0.1667, 0.8333, 0.0708], ["N", 0.0, 0.0, 0.0708], ["N", 0.1667, 0.3333, 0.0708], ["N", 0.3333, 0.6667, 0.0708], ["N", 0.3333, 0.1667, 0.0708], ["N", 0.5, 0.5, 0.0708], ["N", 0.6667, 0.8333, 0.0708], ["N", 0.5, 0.0, 0.0708], ["N", 0.6667, 0.3333, 0.0708], ["N", 0.8333, 0.6667, 0.0708], ["N", 0.8333, 0.1667, 0.0708], ["Ga", 0.0, 0.5, 0.1136], ["Ga", 0.1667, 0.8333, 0.1136], ["Ga", 0.0, 0.0, 0.1136], ["Ga", 0.1667, 0.3333, 0.1136], ["Ga", 0.3333, 0.6667, 0.1136], ["Ga", 0.3333, 0.1667, 0.1136], ["Ga", 0.5, 0.5, 0.1136], ["Ga", 0.6667, 0.8333, 0.1136], ["Ga", 0.5, 0.0, 0.1136], ["Ga", 0.6667, 0.3333, 0.1136], ["Ga", 0.8333, 0.6667, 0.1136], ["Ga", 0.8333, 0.1667, 0.1136], ["N", 0.1667, 0.6667, 0.1276], ["N", 0.3333, 1.0, 0.1276], ["N", 0.1667, 0.1667, 0.1276], ["N", 0.3333, 0.5, 0.1276], ["N", 0.5, 0.8333, 0.1276], ["N", 0.5, 0.3333, 0.1276], ["N", 0.6667, 0.6667, 0.1276], ["N", 0.8333, 1.0, 0.1276], ["N", 0.6667, 0.1667, 0.1276], ["N", 0.8333, 0.5, 0.1276], ["N", 0.0, 0.8333, 0.1276], ["N", 1.0, 0.3333, 0.1276], ["Ga", 0.1667, 0.6667, 0.1704], ["Ga", 0.3333, 1.0, 0.1704], ["Ga", 0.1667, 0.1667, 0.1704], ["Ga", 0.3333, 0.5, 0.1704], ["Ga", 0.5, 0.8333, 0.1704], ["Ga", 0.5, 0.3333, 0.1704], ["Ga", 0.6667, 0.6667, 0.1704], ["Ga", 0.8333, 1.0, 0.1704], ["Ga", 0.6667, 0.1667, 0.1704], ["Ga", 0.8333, 0.5, 0.1704], ["Ga", 0.0, 0.8333, 0.1704], ["Ga", 1.0, 0.3333, 0.1704], ["N", 0.0, 0.5, 0.1844], ["N", 0.1667, 0.8333, 0.1844], ["N", 0.0, 0.0, 0.1844], ["N", 0.1667, 0.3333, 0.1844], ["N", 0.3333, 0.6667, 0.1844], ["N", 0.3333, 0.1667, 0.1844], ["N", 0.5, 0.5, 0.1844], ["N", 0.6667, 0.8333, 0.1844], ["N", 0.5, 0.0, 0.1844], ["N", 0.6667, 0.3333, 0.1844], ["N", 0.8333, 0.6667, 0.1844], ["N", 0.8333, 0.1667, 0.1844], ["Ga", 0.0, 0.5, 0.2273], ["Ga", 0.1667, 0.8333, 0.2273], ["Ga", 0.0, 0.0, 0.2273], ["Ga", 0.1667, 0.3333, 0.2273], ["Ga", 0.3333, 0.6667, 0.2273], ["Ga", 0.3333, 0.1667, 0.2273], ["Ga", 0.5, 0.5, 0.2273], ["Ga", 0.6667, 0.8333, 0.2273], ["Ga", 0.5, 0.0, 0.2273], ["Ga", 0.6667, 0.3333, 0.2273], ["Ga", 0.8333, 0.6667, 0.2273], ["Ga", 0.8333, 0.1667, 0.2273], ["N", 0.1667, 0.6667, 0.2413], ["N", 0.3333, 1.0, 0.2413], ["N", 0.1667, 0.1667, 0.2413], ["N", 0.3333, 0.5, 0.2413], ["N", 0.5, 0.8333, 0.2413], ["N", 0.5, 0.3333, 0.2413], ["N", 0.6667, 0.6667, 0.2413], ["N", 0.8333, 1.0, 0.2413], ["N", 0.6667, 0.1667, 0.2413], ["N", 0.8333, 0.5, 0.2413], ["N", 0.0, 0.8333, 0.2413], ["N", 1.0, 0.3333, 0.2413], ["H", 0.3333, 1.0, 0.2636], ["H", 0.1667, 0.1667, 0.2636], ["H", 0.3333, 0.5, 0.2636], ["H", 0.5, 0.8333, 0.2636], ["H", 0.6667, 0.6667, 0.2636], ["H", 0.6667, 0.1667, 0.2636], ["H", 0.8333, 0.5, 0.2636], ["H", 0.0, 0.8333, 0.2636], ["H", 1.0, 0.3333, 0.2636], ["O", 0.0368, 0.9848, 0.8485], ["O", 0.3295, 0.4349, 0.8559], ["Zr", 0.8506, 0.9986, 0.6765], ["O", 0.1795, 0.9717, 0.9021], ["Zr", 0.8222, 0.212, 0.7335], ["O", 0.6449, 0.5952, 0.9064], ["O", 0.1823, 0.8389, 0.9571], ["O", 0.0301, 0.0493, 0.7776], ["O", 0.406, 0.7094, 0.8438], ["O", 0.1562, 0.5957, 0.7766], ["O", 0.9013, 0.9098, 0.9057], ["Zr", 0.0329, 0.4383, 0.8062], ["O", 0.1993, 0.4586, 0.6959], ["O", 0.1609, 0.3479, 0.9639], ["Zr", 0.745, 0.5502, 0.8142], ["Zr", 0.2655, 0.5575, 0.8737], ["O", 0.1519, 0.3076, 0.6511], ["Zr", 0.4961, 0.4307, 0.8796], ["O", 0.8082, 0.6513, 0.6535], ["Zr", 0.401, 0.1497, 0.8188], ["O", 0.8525, 0.1632, 0.6528], ["O", 0.3713, 0.2567, 0.9069], ["La", 0.6933, 0.8006, 0.7579], ["O", 0.2726, 0.7891, 0.7288], ["O", 0.2314, 0.9403, 0.8193], ["O", 0.685, 0.3399, 0.655], ["La", 0.1957, 0.8906, 0.6932], ["O", 0.7907, 0.8479, 0.7083], ["O", 0.0058, 0.3146, 0.7623], ["La", 0.4115, 0.0819, 0.9315], ["O", 0.1152, 0.2322, 0.9101], ["La", 0.7785, 0.807, 0.8655], ["Zr", 0.0008, 0.8571, 0.935], ["La", 0.7282, 0.2391, 0.8635], ["O", 0.1866, 0.3832, 0.8046], ["O", 0.6032, 0.5614, 0.8436], ["Zr", 0.0265, 0.9059, 0.803], ["O", 0.8669, 0.1795, 0.9617], ["Zr", 0.1822, 0.6736, 0.9335], ["Zr", 0.5131, 0.897, 0.8656], ["O", 0.6819, 0.8314, 0.655], ["Zr", 0.0095, 0.3228, 0.9332], ["O", 0.5664, 0.7989, 0.9001], ["O", 0.5317, 0.0486, 0.8313], ["La", 0.7815, 0.483, 0.9274], ["O", 0.0237, 0.0002, 0.9621], ["O", 0.4667, 0.0976, 0.7774], ["Zr", 0.5477, 0.1687, 0.6783], ["La", 0.3254, 0.3305, 0.6846], ["La", 0.3122, 0.8455, 0.7787], ["O", 0.3385, 0.1996, 0.855], ["O", 0.8479, 0.2618, 0.8182], ["La", 0.31, 0.5968, 0.7335], ["O", 0.6452, 0.3725, 0.8835], ["O", 0.9085, 0.403, 0.708], ["O", 0.078, 0.8131, 0.7713], ["Zr", 0.5365, 0.6619, 0.9329], ["O", 0.7131, 0.9802, 0.8585], ["O", 0.4796, 0.4914, 0.961], ["Zr", 0.6705, 0.16, 0.7926], ["O", 0.2978, 0.3493, 0.7402], ["O", 0.3748, 0.5017, 0.9086], ["O", 0.8527, 0.6849, 0.9585], ["O", 0.4732, 0.7281, 0.7747], ["Zr", 0.6546, 0.6605, 0.6845], ["O", 0.5253, 0.6371, 0.717], ["Zr", 0.1638, 0.1179, 0.8806], ["O", 0.9492, 0.1691, 0.7056], ["O", 0.2945, 0.7571, 0.8934], ["O", 0.015, 0.6865, 0.911], ["O", 0.4819, 0.9995, 0.6548], ["La", 0.7077, 0.0159, 0.929], ["O", 0.9013, 0.5253, 0.7983], ["O", 0.8943, 0.6796, 0.8459], ["O", 0.8173, 0.7789, 0.8019], ["La", 0.9711, 0.5922, 0.7493], ["O", 0.427, 0.1895, 0.7095], ["La", 0.1091, 0.7699, 0.8646], ["O", 0.6166, 0.3195, 0.8166], ["O", 0.3435, 0.6695, 0.9561], ["O", 0.9862, 0.4833, 0.652], ["O", 0.0111, 0.4985, 0.9571], ["O", 0.6644, 0.1267, 0.7053], ["Zr", 0.018, 0.345, 0.6764], ["O", 0.9896, 0.6913, 0.7039], ["O", 0.6943, 0.5129, 0.7047], ["O", 0.5282, 0.0001, 0.9591], ["Zr", 0.1519, 0.2539, 0.7711], ["O", 0.3374, 0.2509, 0.7913], ["O", 0.7329, 0.3037, 0.7595], ["Zr", 0.3039, 0.3303, 0.94], ["O", 0.9993, 0.991, 0.6555], ["O", 0.6622, 0.8196, 0.9599], ["La", 0.514, 0.3205, 0.7523], ["O", 0.6199, 0.5431, 0.7797], ["O", 0.1661, 0.8014, 0.6522], ["La", 0.4265, 0.5429, 0.8101], ["O", 0.5493, 0.0522, 0.8948], ["O", 0.8405, 0.2631, 0.9077], ["O", 0.3231, 0.1864, 0.9629], ["O", 0.1081, 0.5367, 0.8459], ["O", 0.6396, 0.3122, 0.9578], ["O", 0.3605, 0.1747, 0.6547], ["Zr", 0.8554, 0.5303, 0.6791], ["O", 0.4984, 0.5182, 0.6558], ["O", 0.1238, 0.4972, 0.9076], ["O", 0.7218, 0.0494, 0.7652]]}, "structure_after_r2scan": {"lattice_angstrom": [[9.567, 5.524, 0.0], [-9.567, 5.524, 0.0], [0.0, 0.0, 45.714]], "sites_fractional": [["Ga", 0.9971, 0.4981, 0.6122], ["Ga", 0.1662, 0.8318, 0.6142], ["Ga", 0.0032, 0.9986, 0.6152], ["Ga", 0.1616, 0.3258, 0.6119], ["Ga", 0.3317, 0.6644, 0.607], ["Ga", 0.3352, 0.1658, 0.6147], ["Ga", 0.5008, 0.5014, 0.6152], ["Ga", 0.668, 0.8324, 0.6144], ["Ga", 0.4946, 0.9987, 0.6151], ["Ga", 0.6677, 0.3343, 0.6141], ["Ga", 0.8306, 0.6672, 0.6137], ["Ga", 0.8319, 0.1647, 0.613], ["N", 0.1651, 0.6637, 0.5989], ["N", 0.3312, 0.9982, 0.5994], ["N", 0.1676, 0.1624, 0.5994], ["N", 0.3317, 0.4966, 0.5998], ["N", 0.5002, 0.8334, 0.6007], ["N", 0.5015, 0.3361, 0.6003], ["N", 0.6638, 0.6662, 0.5995], ["N", 0.8347, 0.998, 0.6], ["N", 0.6641, 0.1646, 0.6002], ["N", 0.832, 0.5009, 0.5993], ["N", 0.9988, 0.8314, 0.6001], ["N", 0.9979, 0.332, 0.5986], ["Ga", 0.165, 0.6666, 0.5561], ["Ga", 0.3331, 0.0003, 0.5573], ["Ga", 0.1668, 0.1648, 0.5571], ["Ga", 0.3336, 0.498, 0.5564], ["Ga", 0.5022, 0.8357, 0.5568], ["Ga", 0.5002, 0.3336, 0.5576], ["Ga", 0.6663, 0.6664, 0.5572], ["Ga", 0.8343, 0.9999, 0.5574], ["Ga", 0.6663, 0.1667, 0.5575], ["Ga", 0.8324, 0.5001, 0.5569], ["Ga", 0.9997, 0.8335, 0.5575], ["Ga", 0.9994, 0.3329, 0.5565], ["N", 0.0, 0.5, 0.5429], ["N", 0.1667, 0.8333, 0.5429], ["N", 0.0, 0.0, 0.5429], ["N", 0.1667, 0.3333, 0.5429], ["N", 0.3333, 0.6667, 0.5429], ["N", 0.3333, 0.1667, 0.5429], ["N", 0.5, 0.5, 0.5429], ["N", 0.6667, 0.8333, 0.5429], ["N", 0.5, 0.0, 0.5429], ["N", 0.6667, 0.3333, 0.5429], ["N", 0.8333, 0.6667, 0.5429], ["N", 0.8333, 0.1667, 0.5429], ["Ga", 0.0, 0.5, 0.5001], ["Ga", 0.1667, 0.8333, 0.5001], ["Ga", 0.0, 0.0, 0.5001], ["Ga", 0.1667, 0.3333, 0.5001], ["Ga", 0.3333, 0.6667, 0.5001], ["Ga", 0.3333, 0.1667, 0.5001], ["Ga", 0.5, 0.5, 0.5001], ["Ga", 0.6667, 0.8333, 0.5001], ["Ga", 0.5, 0.0, 0.5001], ["Ga", 0.6667, 0.3333, 0.5001], ["Ga", 0.8333, 0.6667, 0.5001], ["Ga", 0.8333, 0.1667, 0.5001], ["N", 0.1667, 0.6667, 0.4861], ["N", 0.3333, 1.0, 0.4861], ["N", 0.1667, 0.1667, 0.4861], ["N", 0.3333, 0.5, 0.4861], ["N", 0.5, 0.8333, 0.4861], ["N", 0.5, 0.3333, 0.4861], ["N", 0.6667, 0.6667, 0.4861], ["N", 0.8333, 1.0, 0.4861], ["N", 0.6667, 0.1667, 0.4861], ["N", 0.8333, 0.5, 0.4861], ["N", 0.0, 0.8333, 0.4861], ["N", 1.0, 0.3333, 0.4861], ["Ga", 0.1667, 0.6667, 0.4433], ["Ga", 0.3333, 1.0, 0.4433], ["Ga", 0.1667, 0.1667, 0.4433], ["Ga", 0.3333, 0.5, 0.4433], ["Ga", 0.5, 0.8333, 0.4433], ["Ga", 0.5, 0.3333, 0.4433], ["Ga", 0.6667, 0.6667, 0.4433], ["Ga", 0.8333, 1.0, 0.4433], ["Ga", 0.6667, 0.1667, 0.4433], ["Ga", 0.8333, 0.5, 0.4433], ["Ga", 0.0, 0.8333, 0.4433], ["Ga", 1.0, 0.3333, 0.4433], ["N", 0.0, 0.5, 0.4293], ["N", 0.1667, 0.8333, 0.4293], ["N", 0.0, 0.0, 0.4293], ["N", 0.1667, 0.3333, 0.4293], ["N", 0.3333, 0.6667, 0.4293], ["N", 0.3333, 0.1667, 0.4293], ["N", 0.5, 0.5, 0.4293], ["N", 0.6667, 0.8333, 0.4293], ["N", 0.5, 0.0, 0.4293], ["N", 0.6667, 0.3333, 0.4293], ["N", 0.8333, 0.6667, 0.4293], ["N", 0.8333, 0.1667, 0.4293], ["Ga", 0.0, 0.5, 0.3865], ["Ga", 0.1667, 0.8333, 0.3865], ["Ga", 0.0, 0.0, 0.3865], ["Ga", 0.1667, 0.3333, 0.3865], ["Ga", 0.3333, 0.6667, 0.3865], ["Ga", 0.3333, 0.1667, 0.3865], ["Ga", 0.5, 0.5, 0.3865], ["Ga", 0.6667, 0.8333, 0.3865], ["Ga", 0.5, 0.0, 0.3865], ["Ga", 0.6667, 0.3333, 0.3865], ["Ga", 0.8333, 0.6667, 0.3865], ["Ga", 0.8333, 0.1667, 0.3865], ["N", 0.1667, 0.6667, 0.3725], ["N", 0.3333, 1.0, 0.3725], ["N", 0.1667, 0.1667, 0.3725], ["N", 0.3333, 0.5, 0.3725], ["N", 0.5, 0.8333, 0.3725], ["N", 0.5, 0.3333, 0.3725], ["N", 0.6667, 0.6667, 0.3725], ["N", 0.8333, 1.0, 0.3725], ["N", 0.6667, 0.1667, 0.3725], ["N", 0.8333, 0.5, 0.3725], ["N", 0.0, 0.8333, 0.3725], ["N", 1.0, 0.3333, 0.3725], ["H", 0.3333, 1.0, 0.3502], ["H", 0.1667, 0.1667, 0.3502], ["H", 0.3333, 0.5, 0.3502], ["H", 0.5, 0.8333, 0.3502], ["H", 0.6667, 0.6667, 0.3502], ["H", 0.6667, 0.1667, 0.3502], ["H", 0.8333, 0.5, 0.3502], ["H", 0.0, 0.8333, 0.3502], ["H", 1.0, 0.3333, 0.3502], ["Ga", 0.9994, 0.5004, 0.999], ["Ga", 0.1697, 0.8376, 0.9988], ["Ga", 0.0029, 0.0032, 0.0011], ["Ga", 0.1648, 0.3365, 0.004], ["Ga", 0.3365, 0.6687, 0.9979], ["Ga", 0.3321, 0.1709, 0.0027], ["Ga", 0.5, 0.4996, 0.0016], ["Ga", 0.6676, 0.8334, 0.0003], ["Ga", 0.5054, 0.0012, 0.9991], ["Ga", 0.6626, 0.3299, 0.9982], ["Ga", 0.8358, 0.6701, 0.9992], ["Ga", 0.8365, 0.1688, 0.0014], ["N", 0.1684, 0.6686, 0.0123], ["N", 0.3366, 0.0026, 0.0131], ["N", 0.1656, 0.1698, 0.016], ["N", 0.3351, 0.5046, 0.0147], ["N", 0.5002, 0.833, 0.0138], ["N", 0.5016, 0.3352, 0.015], ["N", 0.6684, 0.667, 0.0138], ["N", 0.8337, 0.9996, 0.0143], ["N", 0.6686, 0.1679, 0.014], ["N", 0.8323, 0.4999, 0.0125], ["N", 0.0033, 0.8342, 0.0141], ["N", 0.9987, 0.3377, 0.0154], ["Ga", 0.1671, 0.6668, 0.0558], ["Ga", 0.3339, 0.9997, 0.0563], ["Ga", 0.1662, 0.1666, 0.0579], ["Ga", 0.3342, 0.5018, 0.0571], ["Ga", 0.4997, 0.8331, 0.0563], ["Ga", 0.5011, 0.334, 0.0571], ["Ga", 0.6675, 0.667, 0.0566], ["Ga", 0.8332, 0.9998, 0.0568], ["Ga", 0.6666, 0.167, 0.0564], ["Ga", 0.833, 0.4997, 0.0557], ["Ga", 0.0006, 0.833, 0.0566], ["Ga", 0.9992, 0.3342, 0.0575], ["N", 0.0, 0.5, 0.0708], ["N", 0.1667, 0.8333, 0.0708], ["N", 0.0, 0.0, 0.0708], ["N", 0.1667, 0.3333, 0.0708], ["N", 0.3333, 0.6667, 0.0708], ["N", 0.3333, 0.1667, 0.0708], ["N", 0.5, 0.5, 0.0708], ["N", 0.6667, 0.8333, 0.0708], ["N", 0.5, 0.0, 0.0708], ["N", 0.6667, 0.3333, 0.0708], ["N", 0.8333, 0.6667, 0.0708], ["N", 0.8333, 0.1667, 0.0708], ["Ga", 0.0, 0.5, 0.1136], ["Ga", 0.1667, 0.8333, 0.1136], ["Ga", 0.0, 0.0, 0.1136], ["Ga", 0.1667, 0.3333, 0.1136], ["Ga", 0.3333, 0.6667, 0.1136], ["Ga", 0.3333, 0.1667, 0.1136], ["Ga", 0.5, 0.5, 0.1136], ["Ga", 0.6667, 0.8333, 0.1136], ["Ga", 0.5, 0.0, 0.1136], ["Ga", 0.6667, 0.3333, 0.1136], ["Ga", 0.8333, 0.6667, 0.1136], ["Ga", 0.8333, 0.1667, 0.1136], ["N", 0.1667, 0.6667, 0.1276], ["N", 0.3333, 1.0, 0.1276], ["N", 0.1667, 0.1667, 0.1276], ["N", 0.3333, 0.5, 0.1276], ["N", 0.5, 0.8333, 0.1276], ["N", 0.5, 0.3333, 0.1276], ["N", 0.6667, 0.6667, 0.1276], ["N", 0.8333, 1.0, 0.1276], ["N", 0.6667, 0.1667, 0.1276], ["N", 0.8333, 0.5, 0.1276], ["N", 0.0, 0.8333, 0.1276], ["N", 1.0, 0.3333, 0.1276], ["Ga", 0.1667, 0.6667, 0.1704], ["Ga", 0.3333, 1.0, 0.1704], ["Ga", 0.1667, 0.1667, 0.1704], ["Ga", 0.3333, 0.5, 0.1704], ["Ga", 0.5, 0.8333, 0.1704], ["Ga", 0.5, 0.3333, 0.1704], ["Ga", 0.6667, 0.6667, 0.1704], ["Ga", 0.8333, 1.0, 0.1704], ["Ga", 0.6667, 0.1667, 0.1704], ["Ga", 0.8333, 0.5, 0.1704], ["Ga", 0.0, 0.8333, 0.1704], ["Ga", 1.0, 0.3333, 0.1704], ["N", 0.0, 0.5, 0.1844], ["N", 0.1667, 0.8333, 0.1844], ["N", 0.0, 0.0, 0.1844], ["N", 0.1667, 0.3333, 0.1844], ["N", 0.3333, 0.6667, 0.1844], ["N", 0.3333, 0.1667, 0.1844], ["N", 0.5, 0.5, 0.1844], ["N", 0.6667, 0.8333, 0.1844], ["N", 0.5, 0.0, 0.1844], ["N", 0.6667, 0.3333, 0.1844], ["N", 0.8333, 0.6667, 0.1844], ["N", 0.8333, 0.1667, 0.1844], ["Ga", 0.0, 0.5, 0.2273], ["Ga", 0.1667, 0.8333, 0.2273], ["Ga", 0.0, 0.0, 0.2273], ["Ga", 0.1667, 0.3333, 0.2273], ["Ga", 0.3333, 0.6667, 0.2273], ["Ga", 0.3333, 0.1667, 0.2273], ["Ga", 0.5, 0.5, 0.2273], ["Ga", 0.6667, 0.8333, 0.2273], ["Ga", 0.5, 0.0, 0.2273], ["Ga", 0.6667, 0.3333, 0.2273], ["Ga", 0.8333, 0.6667, 0.2273], ["Ga", 0.8333, 0.1667, 0.2273], ["N", 0.1667, 0.6667, 0.2413], ["N", 0.3333, 1.0, 0.2413], ["N", 0.1667, 0.1667, 0.2413], ["N", 0.3333, 0.5, 0.2413], ["N", 0.5, 0.8333, 0.2413], ["N", 0.5, 0.3333, 0.2413], ["N", 0.6667, 0.6667, 0.2413], ["N", 0.8333, 1.0, 0.2413], ["N", 0.6667, 0.1667, 0.2413], ["N", 0.8333, 0.5, 0.2413], ["N", 0.0, 0.8333, 0.2413], ["N", 1.0, 0.3333, 0.2413], ["H", 0.3333, 1.0, 0.2636], ["H", 0.1667, 0.1667, 0.2636], ["H", 0.3333, 0.5, 0.2636], ["H", 0.5, 0.8333, 0.2636], ["H", 0.6667, 0.6667, 0.2636], ["H", 0.6667, 0.1667, 0.2636], ["H", 0.8333, 0.5, 0.2636], ["H", 0.0, 0.8333, 0.2636], ["H", 1.0, 0.3333, 0.2636], ["O", 0.0296, 0.9951, 0.8484], ["O", 0.3211, 0.4337, 0.8562], ["Zr", 0.8502, 0.9991, 0.6766], ["O", 0.1684, 0.9743, 0.9016], ["Zr", 0.8133, 0.2134, 0.7336], ["O", 0.6402, 0.5962, 0.9058], ["O", 0.1787, 0.8408, 0.9571], ["O", 0.022, 0.048, 0.7777], ["O", 0.3996, 0.71, 0.8437], ["O", 0.1555, 0.5967, 0.7784], ["O", 0.8828, 0.9011, 0.9066], ["Zr", 0.0251, 0.4368, 0.8067], ["O", 0.1937, 0.4634, 0.6952], ["O", 0.1567, 0.3471, 0.9639], ["Zr", 0.737, 0.5512, 0.8131], ["Zr", 0.2588, 0.558, 0.8738], ["O", 0.1457, 0.3071, 0.6513], ["Zr", 0.4918, 0.4315, 0.8791], ["O", 0.8023, 0.6492, 0.6536], ["Zr", 0.3936, 0.1512, 0.8184], ["O", 0.8485, 0.1619, 0.6529], ["O", 0.3666, 0.2582, 0.9069], ["La", 0.687, 0.8074, 0.758], ["O", 0.2458, 0.7781, 0.7301], ["O", 0.2245, 0.9422, 0.8207], ["O", 0.6763, 0.3371, 0.6549], ["La", 0.1806, 0.8897, 0.6941], ["O", 0.7868, 0.8484, 0.7081], ["O", 0.9976, 0.3155, 0.7624], ["La", 0.3978, 0.0767, 0.9309], ["O", 0.1102, 0.2344, 0.9098], ["La", 0.7697, 0.8105, 0.8649], ["Zr", 0.9919, 0.8566, 0.9345], ["La", 0.7205, 0.2367, 0.8637], ["O", 0.177, 0.3788, 0.805], ["O", 0.5973, 0.5613, 0.843], ["Zr", 0.014, 0.9047, 0.8043], ["O", 0.8622, 0.1786, 0.9616], ["Zr", 0.1768, 0.6741, 0.9335], ["Zr", 0.504, 0.898, 0.8655], ["O", 0.6811, 0.8343, 0.6548], ["Zr", 0.0048, 0.3229, 0.9331], ["O", 0.5581, 0.7995, 0.8998], ["O", 0.5234, 0.0477, 0.8312], ["La", 0.7772, 0.483, 0.9268], ["O", 0.0208, 0.0003, 0.962], ["O", 0.4586, 0.0968, 0.7776], ["Zr", 0.5332, 0.1683, 0.6781], ["La", 0.3211, 0.3351, 0.6848], ["La", 0.3045, 0.8455, 0.7803], ["O", 0.3398, 0.2067, 0.8549], ["O", 0.84, 0.2597, 0.8185], ["La", 0.3027, 0.5961, 0.734], ["O", 0.6405, 0.3741, 0.8832], ["O", 0.9028, 0.4048, 0.7081], ["O", 0.0687, 0.8116, 0.7734], ["Zr", 0.5346, 0.664, 0.9323], ["O", 0.7053, 0.9846, 0.8596], ["O", 0.4762, 0.4943, 0.961], ["Zr", 0.6641, 0.1627, 0.7927], ["O", 0.2885, 0.3513, 0.74], ["O", 0.3705, 0.5034, 0.9088], ["O", 0.8485, 0.685, 0.9587], ["O", 0.4656, 0.7298, 0.7745], ["Zr", 0.6481, 0.662, 0.6843], ["O", 0.5182, 0.6408, 0.7162], ["Zr", 0.1626, 0.1267, 0.8797], ["O", 0.9414, 0.1695, 0.7057], ["O", 0.2876, 0.7589, 0.8935], ["O", 0.009, 0.6873, 0.9111], ["O", 0.4793, 0.0016, 0.6547], ["La", 0.6994, 0.018, 0.9287], ["O", 0.8927, 0.5219, 0.7983], ["O", 0.895, 0.6952, 0.8428], ["O", 0.8035, 0.783, 0.8011], ["La", 0.9751, 0.5974, 0.7497], ["O", 0.4046, 0.1793, 0.7094], ["La", 0.1028, 0.7717, 0.8644], ["O", 0.6097, 0.3195, 0.8163], ["O", 0.3375, 0.6715, 0.9564], ["O", 0.977, 0.4821, 0.6522], ["O", 0.0077, 0.4994, 0.9574], ["O", 0.6537, 0.1357, 0.7059], ["Zr", 0.012, 0.3459, 0.6766], ["O", 0.9696, 0.6898, 0.7043], ["O", 0.6731, 0.5016, 0.7034], ["O", 0.5211, 0.0034, 0.9591], ["Zr", 0.1428, 0.2523, 0.7711], ["O", 0.3295, 0.2523, 0.7911], ["O", 0.7256, 0.3049, 0.7596], ["Zr", 0.3014, 0.3333, 0.9399], ["O", 0.0003, 0.9913, 0.656], ["O", 0.6556, 0.8208, 0.9599], ["La", 0.5055, 0.3175, 0.7519], ["O", 0.6128, 0.5414, 0.7789], ["O", 0.1631, 0.8039, 0.6526], ["La", 0.4176, 0.5418, 0.8097], ["O", 0.5389, 0.052, 0.895], ["O", 0.8353, 0.2655, 0.908], ["O", 0.3222, 0.1907, 0.9631], ["O", 0.0992, 0.5348, 0.8465], ["O", 0.6423, 0.32, 0.9585], ["O", 0.3564, 0.179, 0.6543], ["Zr", 0.8418, 0.5238, 0.6797], ["O", 0.4916, 0.5218, 0.6553], ["O", 0.1203, 0.4986, 0.908], ["O", 0.7147, 0.0518, 0.7648]]}, "definitions": "The barrier for holes is the channel's valence edge less the insulator's, and that for electrons is the insulator's conduction edge less the channel's. By our own rule, the glass's valence edge passes over one filled level for every 20 anions, which in oxides usually puts it 0.2 to 0.7 eV under the highest, and with nitrogen can put it further. Its conduction edge passes over up to as many empty levels that are spread over fewer than ten atoms.", "run_times": ["r²SCAN and HSE06 on the channel's crystal (4 atoms): 11 s on 16 vCPUs (Intel Xeon).", "melt, quench and vibrations of the glass with PET-MAD, 6 runs (98 atoms): 708 to 824 s each on 4 vCPUs (Intel Xeon).", "r²SCAN relaxation of the glass in the DFT code, 6 runs (98 atoms): 171 to 575 s each on 16 vCPUs (AMD EPYC, Intel Xeon).", "levels of the glass in the DFT code, once with HSE06 and twice with dielectric-dependent PBE0, 6 runs (98 atoms): 228 to 655 s each on 16 vCPUs (AMD EPYC, Intel Xeon).", "melt and quench of the insulator on the channel with PET-MAD, 10 runs (275 atoms): 872 to 2,039 s each on 16 vCPUs (AMD EPYC, Intel Xeon).", "r²SCAN relaxation of the stack in the DFT code, 10 runs (365 atoms): 329 to 587 s each on 16 vCPUs (AMD EPYC)."]}